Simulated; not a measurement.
{"formula": "Mo", "space_group": "Im-3m", "property": "sound speeds, the Debye temperature, and rough estimates of the thermal conductivity", "method": {"name": "Christoffel's equation for sound, starting from the crystal as relaxed in rev-vdW-DF2", "program": "VASP 6.6.1", "run_in": "rev-vdW-DF2", "by_quantity": ["Debye temperature, longitudinal speed of sound, transverse speed of sound: rev-vdW-DF2, from the elastic constants"], "in_general": "The elastic constants, from strained cells in the ground state's own method, give the speeds and the Debye temperature. Cahill's model gives the conductivity of a glass, and Slack's formula a rough one for the crystal, with no scattering calculated and the anharmonicity guessed from Poisson's ratio. In our test on 51 measured crystals, with r²SCAN's elastic constants, Slack's was typically off by a factor of 2.6, either way. The ground state's own program gives the stresses. Our own scripts fit the elastic constants to them, and apply the published formulas."}, "values": {"longitudinal_sound_speed_of_a_polycrystal_in_km/s": 6.5, "shear_sound_speed_of_a_polycrystal_in_km/s": 3.45, "Debye_mean_of_the_sound_speeds_in_km/s": 3.85, "highest_sound_speed_in_any_direction_in_km/s": 6.83, "lowest_sound_speed_in_any_direction_in_km/s": 3.18, "acoustic_impedance_of_a_polycrystal_in_MRayl": 66.4, "Debye_temperature_from_the_elastic_constants_in_K": 458, "least_lattice_thermal_conductivity_at_300_K_by_Cahill's_model_in_W/(m_K)": 1.02, "lattice_thermal_conductivity_at_300_K_by_Slack's_formula_in_W/(m_K)": null}, "structure": {"cell": {"a": 3.148}, "sites": [["Mo", "2a", 0, 0, 0]], "relaxed_in": "rev-vdW-DF2", "starting_structure": "a measured one from the Crystallography Open Database"}, "notes_on_the_results": {"notes": ["Sound, from the elastic constants by VASP's rev-vdW-DF2: in a polycrystal 6.50 km/s lengthwise and 3.45 in shear, from a bulk modulus of 270 GPa, a shear modulus of 122 GPa and a density of 10.22 g/cm³. Its acoustic impedance is 66.4 MRayl.", "The three waves' speeds in km/s are 6.83, 3.18 and 3.18 along a. Over all directions they range from 3.18 to 6.83.", "Debye temperature: 458 K, from a mean speed of 3.85 km/s, which is over the single crystal's directions and weights the slowest waves most.", "Cahill's model gives 1.02 W/(m K) at 300 K for the conductivity that its lattice would have as a glass, which is roughly the least that it could have.", "In rev-vdW-DF2 it is a metal, whose electrons carry and scatter heat, so Slack's estimate is left out."]}, "run_times": {"this_calculation": ["The learned potential PET-OMat, finite-difference Hessian to precondition DFT's relaxation, 2 runs (1 atom): 1 s each on 4 vCPUs (Intel Xeon).", "VASP, rev-vdW-DF2 relaxation in a fixed cell for the elastic constants, 2 runs (1 atom, 30×30×30 k-mesh, 1 step): 83 s to 1.9 min each on 16 vCPUs (AMD EPYC).", "Together these used 52 vCPU-minutes."]}}